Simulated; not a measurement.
{"defect": "N in place of O", "place": "4.3 Å from the electrode's outer plane at interface 1, in the monoclinic HfO₂", "stack": "monoclinic HfO₂(010) between TiN(001) electrodes", "series": ["N in place of O, in a stack of monoclinic HfO₂(010) between TiN(001) electrodes, by its depth"], "model": "The clean cell has 288 atoms and an area of 107 Å², with sides of 10.6 and 10.7 Å. It repeats the electrode and the oxide with no vacuum, so it's a shorted capacitor with two interfaces, whose outer planes of metal are 21.5 Å apart. The electrode is 5 atomic planes of rock-salt TiN(001). It's strained by +2.5% and −3.0% in the plane, to fit the oxide, which has r²SCAN's lattice. The oxide has its exact formula, with no further oxygen for the electrode. From interface 1 to 2, its planes of 8 cations have 12, 12, 16, 16, 16, 16, 13 and 11 O atoms before, between and after them. The electrode has drawn O outwards, so that the oxide's outer layers are rebuilt and have O vacancies of their own. The learned potential PET-MAD annealed its faces from 2200 K, with springs that kept the electrode whole and the layers from mixing. r²SCAN took the lowest of 3 such stacks, tried 14 local disturbances on it (none of the last round lowered it by over 0.06 eV), and relaxed its atoms and period. It is one model, and a real interface has many structures. ", "method": "Plane-wave PAW DFT, with waves that fade out about a cutoff of 510 eV and end at 561, a shifted 2×2×1 k-mesh and 0.2 eV of Gaussian smearing, extrapolated to none. The meta-GGA r²SCAN and the screened hybrid HSE06 each relaxed all the atoms, and the meta-GGA LAK is a single point on r²SCAN's structures. Each functional's last run had a search for lower electronic states, and a free spin unless a note says otherwise. A hybrid gives the oxide the widest gap of these, and is the least suited to the metal. The learned potential PET-MAD relaxed 13 starts at this site. r²SCAN relaxed 3 of the resulting forms, and then the lowest with its ions moved as for a higher and a lower charge. HSE06 began from r²SCAN's lowest, from any near rival of another charge, and with those moves if a level lay near the Fermi level. Before r²SCAN's lowest form was chosen, another learned potential relaxed 64 distortions of the best so far, and r²SCAN relaxed 3 of the new forms that it gave. The lattice is the clean stack's. Every formation energy includes r²SCAN's step to a 4×4×1 mesh, which is +0.01 eV. The oxide's band edges are its bulk's in the same functional, lined up by the potential at its inner atoms. The cell is neutral, so any charge on the defect comes from the electrodes, whose Fermi level sets it. Every value is for this cell's 9.4 × 10¹³ defects per cm², with no correction to a lone defect. Inside the oxide that density favours smaller charges, lowers a positive defect's levels and raises a negative one's. No value has vibrations or temperature.", "known_errors": "Against 10 measured barriers for electrons, in stacks with stoichiometric interfaces, HSE06 was 1.34 eV off on average (42% of their size), mostly too low. That failed our check, as it did no better between like cases than predicting no change. Against 8 measured barriers for electrons, in stacks with oxidised interfaces, HSE06 was 0.80 eV off on average (25% of their size), mostly too low. That failed our check, as it did no better between like cases than predicting no change. A defect's shift of the barrier had the measured sign in 9 of 9 cases in HSE06, as a median over sites, though 7 of those medians were under 0.1 eV. No formation energy or size of a shift was checked. Where this model's barriers differ from a real gate's, a defect inside the oxide can take another charge there, and its energy differs by about its charge times that. In r²SCAN, doubling the cell's area (at one k-point) lowered the formation energies of charged defects inside the oxide by 0.07 to 0.21 eV in HfO₂ (four cases, averaging 3.5% of their mean size) and by 0.4 to 0.5 eV in SiO₂ (three, 23%). It moved two in amorphous Al₂O₃ by −0.1 and +0.7 eV, the second of which had rebuilt the small cell's glass, and two at an interface by up to 0.06 eV. A harder search, from other random starts, agreed within 0.02 eV in 22 of 23 sampled cases, and lowered one O vacancy in a glass by 1.4 eV (23%). Both used only PET-MAD. Further starts from another learned potential lowered 5 of 50 cases by over 0.1 eV, by a median of 0.4 eV (19%) and up to 4.8, and the method says whether this case had those. No search annealed, so a lower form can still be missed, above all in a glass.", "notes": ["In r²SCAN O150 and O137 have moved in a chain, so in effect one O has left its site, 4.4 Å from the electrode's outer plane at interface 1, in the monoclinic HfO₂, for a place 4.9 Å away and 4.3 Å from the electrode's outer plane at interface 1, in the monoclinic HfO₂. So the values are of the defect together with that rearrangement.", "The values in LAK are of another structure than r²SCAN's lowest. In LAK Hf131 has left its site, 2.3 Å from the electrode's outer plane at interface 1, for a place 2.0 Å away and 3.3 Å from the electrode's outer plane at interface 1, in the monoclinic HfO₂. So the values are of the defect together with that rearrangement.", "The functionals give it different charges, as the electrode's gain shows, and so different shifts.", "In HSE06 and r²SCAN the bonding also changed over 5 Å from the defect (O137–Hf157 and Hf154–O173), which is particular to this model, and the bands' shifts include that dipole. Atoms there moved by up to 2.2 Å, so in another cell the energy could differ by half an eV or more.", "The barrier's shift is this form's, and not the defect's in general. In r²SCAN another form, in which no atom has left its site, is 0.71 eV higher, and at this cell's density shifts it by +0.30 eV instead of +0.12.", "The clean oxide has filled states of its own in its gap, 0.6 eV under the Fermi level in r²SCAN."], "conventions": "A formation energy exchanges atoms with N₂ molecules and O₂ molecules. Edges and peaks count from the Fermi level, and the near atoms' places from the defect, with z rising through the oxide from interface 1 to 2. The barrier runs from the Fermi level to the oxide's conduction edge, and HSE06's is for its own relaxed stack. The bands' shift fades towards a far electrode because the two are shorted. The barrier's shift follows that of the bands back to the nearer interface, and a positive one raises the electrode's effective work function. A peak is one in the density of Kohn–Sham states on the oxide's atoms near the defect, between −5 and +2.8 eV, and isn't a charge transition level. An orbital of both spins that lay wholly on those atoms would count as two states.", "the_site_in_the_clean_stack_in_r²SCAN": [{"atom": "O148", "bonds_angstrom": ["Hf 2.00", "Hf 2.11", "Hf 2.47"], "bader_charge": -1.38}], "shift_of_that_barrier_eV": {"HSE06": 0.11, "LAK": 0.89, "r²SCAN": 0.12}, "agreement_of_the_functionals": {"formation_energy": "the same sign in all, with a spread of 0.12 eV, or 7% of its mean size", "shift_of_the_barrier": "the same sign in all, with a spread of 0.78 eV, or 209% of its mean size"}, "relaxed_structure": {"HSE06": {"bonds_angstrom": {"N289": {"Hf160": 2.09, "Hf153": 2.19, "Hf131": 2.25, "Hf135": 2.33}}, "new_bonds_between_host_atoms_angstrom": {"Hf129–O150": 2.1, "Hf131–O149": 2.12, "Hf133–O137": 2.09, "O137–Hf157": 2.13, "O138–Hf153": 2.07, "O140–Hf158": 2.27, "Hf153–O174": 2.34, "Hf154–O173": 2.22}, "broken_bonds_angstrom": {"Hf135–O150": 4.48, "O149–Hf157": 3.59, "O150–Hf160": 4.71, "Hf153–O169": 3.38, "Hf154–O170": 3.41}, "largest_move_of_a_host_atom_angstrom": {"within 5 Å": 2.76, "beyond": 2.17}, "near_atoms_angstrom": {"N289": [0.0, 0.0, 0.0], "Hf160": [0.84, 0.98, 1.64], "Hf153": [-1.72, 1.08], "Hf131": [-1.32, -0.39, -1.78], "Hf135": [1.19, 1.17, -1.62], "O127": [0.63, -1.01, -2.28], "O149": [-2.3, -1.45, -0.24], "O152": [1.66, 2.16, 0.12], "O166": [-0.64, -0.39, 2.65], "O139": [-0.8, 1.43, -2.22], "O138": [0.42, -3.04, 0.07], "O170": [1.95, -0.31, 2.74], "O175": [-0.23, 2.1, 2.92], "Hf134": [0.63, -3.05, -2.06], "O144": [3.04, 0.55, -2.16], "O174": [0.48, -2.79, 2.71], "O121": [-1.57, -2.84, -2.2]}}, "r²SCAN": {"bonds_angstrom": {"N289": {"Hf160": 2.09, "Hf153": 2.19, "Hf131": 2.23, "Hf135": 2.33}}, "new_bonds_between_host_atoms_angstrom": {"Hf129–O150": 2.12, "Hf131–O149": 2.12, "Hf133–O137": 2.08, "O137–Hf157": 2.13, "O138–Hf153": 2.08, "O140–Hf158": 2.27, "Hf153–O174": 2.34, "Hf154–O173": 2.23}, "broken_bonds_angstrom": {"Hf135–O150": 4.46, "O149–Hf157": 3.58, "O150–Hf160": 4.68, "Hf153–O169": 3.35, "Hf154–O170": 3.38}, "largest_move_of_a_host_atom_angstrom": {"within 5 Å": 2.74, "beyond": 2.16}}, "r²SCAN's other form, which is the lowest in LAK": {"bonds_angstrom": {"N289": {"Hf131": 2.06, "Hf153": 2.1, "Hf160": 2.2, "Hf135": 2.56}}, "new_bonds_between_host_atoms_angstrom": {"Hf131–O151": 2.04}, "broken_bonds_angstrom": {"N99–Hf131": 3.84, "O121–Hf131": 4.17, "O127–Hf131": 3.86, "Hf136–O151": 2.83}, "largest_move_of_a_host_atom_angstrom": {"within 5 Å": 1.96, "beyond": 0.24}}}, "other_minima_without_the_electronic_search": {"HSE06": [{"eV_higher": 0.3, "bonded_to": "four Hf"}, {"eV_higher": 0.52, "bonded_to": "four Hf"}], "r²SCAN": [{"eV_higher": 0.19, "bonded_to": "four Hf"}, {"eV_higher": 0.45, "bonded_to": "four Hf"}, {"eV_higher": 0.58, "bonded_to": "four Hf"}, {"eV_higher": 0.71, "bonded_to": "three Hf"}]}, "electrons": {"HSE06": {"oxide_edges_nearest_the_defect_in_the_clean_stack_eV": {"valence": -4.62}, "those_edges_as_the_layer_of_defects_shifts_them_eV": {"valence": -4.6, "conduction": 1.08}, "peaks_that_it_adds_in_that_gap": [{"eV": -4.3, "state": "filled", "states_on_the_near_atoms": 2.7, "mostly_on": ["N289"]}, {"eV": -3.5, "state": "filled", "states_on_the_near_atoms": 1.9, "mostly_on": ["N289"]}], "bader_electrons_gained_by_the_electrode": -0.5, "bader_charges": {"N289": -1.81, "Hf160": 2.63, "Hf153": 2.69, "Hf131": 2.59, "Hf135": 2.71}, "their_changes_from_the_clean_stack": {"Hf160": -0.11, "Hf153": -0.02, "Hf131": 0.03, "Hf135": -0.05}, "spin_on_the_near_atoms_muB": 0.0, "shift_of_the_oxide's_bands_eV_by_distance_from_that_interface": {"5 Å": 0.03, "9 Å": 0.07, "11 Å": 0.06, "14 Å": 0.04, "17 Å": 0.02}}, "LAK": {"oxide_edges_nearest_the_defect_in_the_clean_stack_eV": {"valence": -3.97}, "those_edges_as_the_layer_of_defects_shifts_them_eV": {"valence": -3.47, "conduction": 1.33}, "peaks_that_it_adds_in_that_gap": [{"eV": -2.99, "state": "filled", "states_on_the_near_atoms": 2.3, "mostly_on": ["N289"]}, {"eV": -0.32, "state": "filled", "states_on_the_near_atoms": 1.4, "mostly_on": ["Hf153", "Hf131"]}, {"eV": 1.05, "state": "empty", "states_on_the_near_atoms": 0.5, "mostly_on": ["Hf131", "N289", "O151"]}], "bader_electrons_gained_by_the_electrode": -1.4, "bader_charges": {"N289": -1.8, "Hf131": 2.26, "Hf153": 2.1, "Hf160": 2.71, "Hf135": 2.79}, "their_changes_from_the_clean_stack": {"Hf131": -0.32, "Hf153": -0.61, "Hf160": -0.04, "Hf135": 0.03}, "spin_on_the_near_atoms_muB": 0.0, "shift_of_the_oxide's_bands_eV_by_distance_from_that_interface": {"6 Å": 0.51, "9 Å": 0.57, "12 Å": 0.45, "14 Å": 0.33, "17 Å": 0.2}}, "r²SCAN": {"oxide_edges_nearest_the_defect_in_the_clean_stack_eV": {"valence": -3.81}, "those_edges_as_the_layer_of_defects_shifts_them_eV": {"valence": -3.78, "conduction": 0.81}, "peaks_that_it_adds_in_that_gap": [{"eV": -3.6, "state": "filled", "states_on_the_near_atoms": 2.5, "mostly_on": ["N289"]}, {"eV": -2.85, "state": "filled", "states_on_the_near_atoms": 1.9, "mostly_on": ["N289"]}], "bader_electrons_gained_by_the_electrode": -0.48, "bader_charges": {"N289": -1.78, "Hf160": 2.59, "Hf153": 2.65, "Hf131": 2.54, "Hf135": 2.66}, "their_changes_from_the_clean_stack": {"Hf160": -0.11, "Hf153": -0.01, "Hf131": 0.03, "Hf135": -0.05}, "spin_on_the_near_atoms_muB": 0.0, "shift_of_the_oxide's_bands_eV_by_distance_from_that_interface": {"5 Å": 0.03, "9 Å": 0.06, "12 Å": 0.07, "14 Å": 0.04, "17 Å": 0.02}}}, "run_times": ["search of the defect's forms with the learned potential PET-MAD (288 atoms): 112 s on 16 vCPUs (Intel Xeon).", "relaxation with r²SCAN, 2 runs (288 atoms): 193 to 864 s each on 16 vCPUs (AMD EPYC, Intel Xeon 6975P-C).", "single point with r²SCAN, 6 runs (288 atoms): 371 to 3,483 s each on 32 vCPUs (AMD EPYC, AMD EPYC 9755).", "relaxation with r²SCAN, 8 runs (288 atoms): 601 to 1,902 s each on 32 vCPUs (AMD EPYC, AMD EPYC 9755, Intel Xeon).", "relaxations with a learned potential, and not DFT (288 atoms): 15 s on one shared H100.", "single point with HSE06, 2 runs (288 atoms): 215 to 234 s each on one H200.", "relaxation with HSE06 (288 atoms): 38 s on one H200.", "relaxation with HSE06, 4 runs (288 atoms): 48 to 72 s each on one H100.", "single point with HSE06, 2 runs (288 atoms): 273 to 277 s each on one H100.", "single point with LAK, 4 runs (288 atoms): 1,003 to 2,613 s each on 32 vCPUs (AMD EPYC 9755, Intel Xeon)."]}